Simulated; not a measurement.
{"formula": "VO2", "space_group": "Pnma", "property": "barrier to an ion's migration", "of": {"ion": "O", "charge": -2, "mechanism": "vacancy", "path": "the easiest that leads in all three directions"}, "method": {"name": "r²SCAN+U (U = 1 eV on V) in a supercell, on paths from nudged elastic bands in the learned potential PET-OMat", "program": "The DFT code, with UPET 0.3.1 and ASE 3.30 for the paths", "known_error": ""}, "notes": ["The barrier is the least energy, above the lowest form of one isolated vacancy, at which the hops that were found join into one network in three directions. The energy to make the vacancy, its binding to other defects, and zero-point motion are left out.", "The supercell has 72 atoms and repeats every 9.3 Å, with the crystal's lattice held. The vacancy is made by removing O²⁻, against a uniform background charge, so no polaron goes with it.", "The potential's own figures and the size corrections come from structures that the learned potential PET-OMat relaxed and DFT didn't. The potential was trained on PBE, and has no notion of charge.", "Each energy has its own size correction, for the strain between the defect and its periodic copies, which the potential finds in a cell of 288 atoms.", "The limiting hop is that of DFT's path, and needn't be the one that sets the potential's own barrier.", "An element's sites are numbered in the order in which the structure lists them.", "The search follows a limited number of forms and hops, and can miss a lower path.", "Fixed settings of the search for hops, unless a run says otherwise: BFGS relaxes the defect's forms to 0.015 eV/Å or for 150 steps, whichever comes first. Each hop is first relaxed halfway along, in up to 5 of the roomiest ways past the atoms in between. Only hops that may bear on a barrier, and a few more, get a band, by one of those ways. Another way gets one only if its middle lies below that band's top, so a lower way can be missed. A band starts with 5 to 9 images between its ends, and has springs of 1 eV/Å² and the improved tangent. FIRE moves it to 0.3 eV/Å or for 25 steps, and then, with its top image climbing and looser limits for the others, to 0.04 eV/Å or for 80 steps. A band that passes a resting place is split there. A top image that hasn't settled is then moved on its own, by BFGS. A hop is given up if its ends relax to other places, if over 0.12 eV/Å is left on its top image, or if an atom jumps over 2.2 Å between images. In a larger cell BFGS relaxes each form and saddle to 0.01 eV/Å or for 110 steps, with a saddle kept from moving along its unstable mode, or along its band if none is found. It counts as lost there if its fastest atom's distance to one of its 4 nearest neighbours changes by over 0.3 Å. Any band still running 120 minutes into the search is stopped, and so is any relaxation at 180 minutes.", "Fixed settings of the denser bands in PET-OMat: up to 12 hops that still have no saddle, and may decide the easiest path or the barrier that was asked for, get such bands from two starts, and keep the lower. Those have 7 to 35 images between their ends, whatever number the run has set, and springs of 5 eV/Å². FIRE moves them whole for up to 250 steps, and only then do their top images climb, by BFGS. They are given up 220 minutes into the search, and in this potential the search's other two limits on time are 180 minutes longer than usual.", "Fixed settings of DFT's correction of a hop: it takes up to 10 quasi-Newton steps, which start from the potential's force constants and move no atom over 0.2 Å. They end once the next is predicted to change the energy by under 0.02 eV, or 0.06 after the last that is allowed, and that change is added. A saddle whose first forces reach 0.15 eV/Å (rms) is also tested by a step off it, if any step is left.", "The remaining notes are on the crystal's structure and ground state.", "A real form can lie above another if it is made at high pressure or temperature. DFT can also misrank two forms, as r²SCAN puts rutile above anatase, and hcp Co above bcc.", "r²SCAN+U can choose the wrong magnetic order, or give one to a crystal that really has none.", "A U can give moments to a compound with one d electron that really has none, as it does the metal SrVO₃, and VO₂, whose ions really pair."], "caution": "Some of these results are doubtful; see the notes after them.", "structure": {"cell": {"a": 9.178, "b": 3.014, "c": 4.659}, "sites": [["V", "4c", 0.1357, 0.25, 0.0287], ["O", "4c", 0.2747, 0.25, 0.714], ["O", "4c", 0.4623, 0.25, 0.3032]], "relaxed_in": "r²SCAN+U (U = 1 eV on V)", "starting_structure": "a calculated one from the Alexandria database"}, "values": {"barrier_in_all_three_directions_eV": 1.81, "hops_calculated_in_DFT": [{"between": "O2 and O1", "length_Å": 2.57, "direction": "along ⟨102⟩", "saddle_above_the_lowest_form_eV": 1.54}, {"between": "O2 and O1", "length_Å": 2.68, "saddle_above_the_lowest_form_eV": 1.81}, {"between": "O1 and O1", "length_Å": 2.81, "saddle_above_the_lowest_form_eV": 2.45}], "neighbours_of_the_moving_ion": {"at_the_limiting_saddle": "2 V at 1.82 to 1.92 Å and 5 O at 2.37 to 2.73 Å", "nearest_other_atom_there": "V at 2.63 Å", "nearest_V_there_had_they_not_moved": "1.73 to 2.08 Å", "nearest_V_when_it_is_on_its_lattice_site": "3 at 1.93 Å"}, "size_correction_in_the_barrier_eV": 0.07, "by_the_learned_potential_alone": {"barrier_in_all_three_directions_eV": 1.75, "energies_along_the_limiting_hop_without_size_correction_eV": [0.0, 0.43, 0.84, 1.08, 1.28, 1.08, 0.84], "limiting_hop_bows_by_Å": 0.4}}, "ground_state": {"method": "r²SCAN+U", "program": "dft", "energy_above_hull_meV_per_atom": 55, "magnetic_order": "ferromagnetic"}, "notes_on_the_results": {"notes": ["As the potential relaxes it, without DFT, the vacancy is lowest at O2. It is 0.84 eV higher at O1.", "The path also needs 1 other kind of hop, with a lower saddle, which this calculation left to the potential.", "The supercell's net moment is 24.0 μB with the vacancy at rest, and 24.0 at the saddle. Each was started from one pattern of spins, and other states of the spins or orbitals, which weren't searched, could shift the barrier.", "On the potential's vacancy and saddle, r²SCAN+U found forces of 0.67 eV/Å (rms). Relaxing them in r²SCAN+U moved atoms by up to 0.42 Å. That took 3 steps for the vacancy and 6 steps for the saddle.", "Of 11 candidate hops, the potential has a finished band for 8. With no correction for the cell's size, it has the limiting hop's top at 1.28 eV. The lowest hops that this calculation left to the potential are one from O2 to O2, of 2.47 Å, with its top at 0.76 eV; one from O2 to O2, of 3.01 Å along b, at 1.92 eV; one from O2 to O1, of 2.85 Å along ⟨120⟩, at 2.00 eV. Those with no finished band include one from O2 to O1, of 3.24 Å in the ac plane, whose roughly relaxed middle lies at 2.60 eV.", "The easiest path, which crosses the crystal along b, takes 0.50 eV without a size correction, by a calculation that rests partly on structures which only the potential relaxed.", "To the potential this lattice is squeezed, with a mean pressure of 7.2 GPa, which can shift its own values. PET-OMat learned the oxides and fluorides of V with a Hubbard U. PET-OMat takes no spins as input, and learned mostly from parallel ones.", "In the supercell the potential has 0.76 eV for the saddle that limits its own easiest path, and on the same structures, with no atom moved, a second potential, MACE-MPA-0, has 0.67 eV.", "The remaining notes are on the crystal's structure and ground state.", "The crystal lies 55 meV per atom above another structure of this formula, one from our own calculations in space group P2_1/c.", "Another structure of this formula, a measured one (COD 3000344) in space group P2_1/c, lies 46 meV per atom below the crystal."]}, "run_times": {"this_property": ["The learned potential PET-OMat, relaxations and nudged elastic bands for a vacancy's hops, then single points of the smaller cell in MACE-MPA-0 (71 atoms, at least 8 paths, minima and saddles relaxed again with 287 atoms): 9.6 min on 16 vCPUs (Intel Xeon).", "The learned potential PET-OMat, finite-difference Hessian to precondition DFT's steps, 4 runs (71 atoms): 39 to 64 s each on 4 vCPUs (AMD EPYC), summing to 3.4 min.", "r²SCAN+U single point, 29 runs (71 atoms, 9 k-points, spin-polarised, charged cell): 27 to 71 s each on 16 vCPUs (AMD EPYC), summing to 23 min.", "Together these used 9.0 vCPU-hours."]}}